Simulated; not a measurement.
{"formula": "Sr3B2S6", "space_group": "C2/c", "property": "point defect", "of": {"defect": "S vacancy", "site": ["S", "8f", 0.0744, 0.2027, 0.9294]}, "method": {"name": "HSE06 supercell at one k-point, with the atoms held where r²SCAN left them after a search in PBEsol, and corrected for its size", "program": "VASP 6.6.1, with our DFT code for the band gap and the permittivities, and pydefect 0.10.1 for the correction", "known_error": "Seven anion vacancies' levels were 0.5 eV from measured ones on average."}, "notes": ["The remaining notes are on the crystal's structure and ground state.", "The gap in r²SCAN is typically 20 to 30% too narrow, by our tests."], "structure": {"cell": {"a": 10.241, "b": 6.646, "c": 15.512, "beta": 102.3}, "sites": [["Sr", "4e", 0, 0.0192, 0.25], ["Sr", "8f", 0.1628, 0.4862, 0.5868], ["B", "8f", 0.1386, 0.3967, 0.8649], ["S", "8f", 0.0744, 0.2027, 0.9294], ["S", "8f", 0.111, 0.3416, 0.3923], ["S", "8f", 0.2218, 0.3069, 0.7801]], "relaxed_in": "r²SCAN", "starting_structure": "a measured one from the Crystallography Open Database"}, "values": {"host_band_gap_eV": 3.3, "stable_charges": [2, 1, 0, -1], "transition_levels": [{"charges": "+2/+1", "above_valence_band_eV": 1.69, "below_conduction_band_eV": 1.61}, {"charges": "+1/0", "above_valence_band_eV": 1.95, "below_conduction_band_eV": 1.35}, {"charges": "0/-1", "above_valence_band_eV": 3.23, "below_conduction_band_eV": 0.07}]}, "ground_state": {"method": "r²SCAN", "program": "our DFT code", "energy_above_hull_meV_per_atom": 0, "magnetic_order": "none"}, "notes_on_the_results": {"notes": ["Charges from +2 to −2 were calculated, in a supercell of 66 atoms whose images lie 10.2 Å apart. There, at one mean-value k-point, away from Γ, VASP relaxed eleven defect structures with PBEsol, and then, with r²SCAN, the best at each charge that the defect held. A relaxation stops, often at its first step in the second functional, once it is predicted to gain under 4 meV more in the first or 8 meV in the second, and that gain is counted. One that runs out of steps may have up to 50 meV left. The size correction (after Kumagai and Oba) uses a static permittivity of 8.8 to 9.2 by axis. Of three sites it is on the one that is lowest at a charge of +2, by 0.20 and 0.45 eV in PBEsol. Its other charges were started only there, and on another site its levels may differ.", "VASP then ran HSE06 on five of the defect's structures and on the perfect cell, with the atoms held. Those are the states that were stable in r²SCAN or might become so, and the hybrid hasn't tested any other charge. The valence-band top is the perfect cell's highest level, moved by r²SCAN's step from its k-point to the true top, and the gap of 3.3 eV is HSE06's by our DFT code.", "As the Fermi level rises through the gap, the defect's charge goes from +2 to +1, then 0, then −1. (+2/+1) lies 1.69 eV above the valence-band top and 1.61 eV below the conduction-band bottom. (+1/0) lies 1.95 eV above the valence-band top and 1.35 eV below the conduction-band bottom. (0/−1) lies 3.23 eV above the valence-band top and 0.07 eV below the conduction-band bottom.", "Counting from the valence-band top, the study from r²SCAN's energies, in the same gap, has (+2/+1) at 1.61 eV; (+1/0) at 1.96 eV; (0/−1) at 3.14 eV.", "At a charge of +2, its nearest B (at first 1.84 Å away) moves about 0.6 Å outwards. At a charge of +1, with one unpaired electron and 62% of the atoms' spin on one B, its nearest B (at first 1.84 Å away) moves about 0.05 Å outwards. At a charge of 0, its nearest B (at first 1.84 Å away) moves about 0.2 Å inwards. At a charge of −1, with one unpaired electron and 53% of the atoms' spin on one B, its nearest B (at first 1.84 Å away) moves about 0.1 Å inwards.", "The level (0/−1) lies so near the conduction-band bottom that the charge −1 may not be stable. In the study in r²SCAN, the last electron at a charge of −1 is bound hardly more deeply, if at all, than one that traps itself in the perfect crystal, which gains perhaps 0.20 eV with its self-interaction avoided. So it may belong or pass to the host, and that charge may not be stable. HSE06 often makes so wide a gap too narrow, by a few tenths of an eV or, in the widest, by over 2 eV, so levels may lie further from one edge or both than is given, and one just inside the true gap may be missed."]}, "run_times": {"this_property": ["Our DFT code, r²SCAN single point (22 atoms, 24 k-points): 12 s on 4 vCPUs (AMD EPYC).", "Our DFT code, HSE06 single point with band energies (22 atoms, 30 k-points, bands at 4 k-points): 2.3 min on 32 vCPUs (AMD EPYC).", "Our DFT code, r²SCAN single point with band energies (22 atoms, 36 k-points, bands at 4 k-points): 18 s on 4 vCPUs (AMD EPYC).", "Our DFT code, r²SCAN DFPT Γ-point phonons, permittivity and Born charges with their ground state (22 atoms, 32 k-points, further k-points of its own for the field's response): 81 s on 16 vCPUs (AMD EPYC).", "pydefect, finite-size charge corrections, 18 runs: 2 to 4 s each on 4 vCPUs (AMD EPYC), summing to 43 s.", "Its runs, timed or not, include those on the perfect crystal, and the semilocal search for the defect's structures."]}}